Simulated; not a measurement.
{"formula": "Ni2NbSn", "space_group": "Fm-3m", "property": "sound speeds, the Debye temperature, and rough estimates of the thermal conductivity", "method": {"name": "Christoffel's equation for sound, starting from the crystal as relaxed in optB86b-vdW", "program": "VASP 6.6.1", "run_in": "optB86b-vdW", "by_quantity": ["Debye temperature, longitudinal speed of sound, transverse speed of sound: optB86b-vdW, from the elastic constants"], "in_general": "The elastic constants, from strained cells in the ground state's own method, give the speeds and the Debye temperature. Cahill's model gives the conductivity of a glass, and Slack's formula a rough one for the crystal, with no scattering calculated and the anharmonicity guessed from Poisson's ratio. In our test on 51 measured crystals, with r²SCAN's elastic constants, Slack's was typically off by a factor of 2.6, either way. The ground state's own program gives the stresses. Our own scripts fit the elastic constants to them, and apply the published formulas."}, "structure": {"cell": {"a": 6.158}, "sites": [["Ni", "8c", 0.25, 0.25, 0.25], ["Nb", "4a", 0, 0, 0], ["Sn", "4b", 0.5, 0.5, 0.5]], "relaxed_in": "optB86b-vdW", "starting_structure": "a measured one from the Crystallography Open Database"}, "values": {"longitudinal_sound_speed_of_a_polycrystal_in_km/s": 4.99, "shear_sound_speed_of_a_polycrystal_in_km/s": 2.02, "Debye_mean_of_the_sound_speeds_in_km/s": 2.19, "highest_sound_speed_in_any_direction_in_km/s": 5.53, "lowest_sound_speed_in_any_direction_in_km/s": 1.14, "acoustic_impedance_of_a_polycrystal_in_MRayl": 46.7, "Debye_temperature_from_the_elastic_constants_in_K": 267, "least_lattice_thermal_conductivity_at_300_K_by_Cahill's_model_in_W/(m_K)": 0.76, "lattice_thermal_conductivity_at_300_K_by_Slack's_formula_in_W/(m_K)": null}, "notes_on_the_results": {"notes": ["Sound, from the elastic constants by VASP's optB86b-vdW: in a polycrystal 4.99 km/s lengthwise and 2.02 in shear, from a bulk modulus of 182 GPa, a shear modulus of 38.4 GPa and a density of 9.36 g/cm³. Its acoustic impedance is 46.7 MRayl.", "The three waves' speeds in km/s are 4.60, 2.90 and 2.90 along a. Over all directions they range from 1.14 to 5.53.", "Debye temperature: 267 K, from a mean speed of 2.19 km/s, which is over the single crystal's directions and weights the slowest waves most.", "Cahill's model gives 0.76 W/(m K) at 300 K for the conductivity that its lattice would have as a glass, which is roughly the least that it could have.", "In optB86b-vdW it is a metal, whose electrons carry and scatter heat, so Slack's estimate is left out."]}, "run_times": {"this_calculation": ["The learned potential PET-OMat, finite-difference Hessian to precondition DFT's relaxation, 2 runs (4 atoms): 10 s each on 4 vCPUs (Intel Xeon).", "VASP, optB86b-vdW relaxation in a fixed cell for the elastic constants, 2 runs (4 atoms, 17×17×17 k-mesh, 2 steps): 8.1 to 12 min each on 16 vCPUs (AMD EPYC).", "Together these used 5.5 vCPU-hours."]}}